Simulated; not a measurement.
{"formula": "La3Zn3Ge2SbO14", "space_group": "P321", "property": "Bader charges", "method": {"name": "r²SCAN, with Bader's analysis of the density", "program": "our DFT code", "known_error": "In our tests on over 100 crystals, our DFT code's and VASP's mean charges of an element differed by 0.01 e in the median, and by about 0.3 e at most, in perchlorates, where our DFT code's match a calculation with all the electrons."}, "notes": ["A Bader charge is not an oxidation state: in a salt it's usually smaller, and in an alloy it also counts how the atoms share the space.", "Our own script averages the atoms' charges, and gives any maximum of the density on a bond between two like atoms of a non-metal or metalloid to those atoms.", "The values leave out spin–orbit coupling.", "The remaining notes are on the crystal's structure and ground state.", "The gap in r²SCAN is typically 20 to 30% too narrow, by our tests."], "values": {"mean_charges_e": {"La": 2.24, "Zn": 1.35, "Ge": 2.39, "Sb": 3.05, "O": -1.33}, "mean_basin_volumes_Å3": {"La": 19.3, "Zn": 9.8, "Ge": 8.3, "Sb": 9.0, "O": 14.4}}, "structure": {"cell": {"a": 8.328, "c": 5.238}, "sites": [["La", "3e", 0.4213, 0, 0], ["Zn", "3f", 0.7633, 0, 0.5], ["Ge", "2d", "1/3", "2/3", 0.5502], ["Sb", "1a", 0, 0, 0], ["O", "2d", "1/3", "2/3", 0.2169], ["O", "6g", 0.0837, 0.2238, 0.2192], ["O", "6g", 0.1516, 0.6811, 0.6994]], "relaxed_in": "r²SCAN", "starting_structure": "a measured one from the Crystallography Open Database"}, "ground_state": {"method": "r²SCAN", "program": "our DFT code", "energy_above_hull_meV_per_atom": 3, "magnetic_order": "none"}, "notes_on_the_results": {"notes": ["The remaining notes are on the crystal's structure and ground state.", "The crystal's relaxation began in space group C2 with 23 atoms in the primitive cell, and ended within 0.03 Å of the higher symmetry of space group P321."]}, "run_times": {"this_property": ["Our DFT code, r²SCAN single point with Bader charges (23 atoms, 120 k-points): 18 s on 16 vCPUs (AMD EPYC)."]}}